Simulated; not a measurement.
{"formula": "C15H9NO3", "space_group": "P-1", "property": "Bader charges", "method": {"name": "r²SCAN+rVV10, with Bader's analysis of the density", "program": "our DFT code", "known_error": "In our tests on over 100 crystals, our DFT code's and VASP's mean charges of an element differed by 0.01 e in the median, and by about 0.3 e at most, in perchlorates, where our DFT code's match a calculation with all the electrons."}, "notes": ["Sites are numbered by element in the order of the structure's list, and are given only where an element's atoms differ by 0.05 e or more.", "A Bader charge is not an oxidation state: in a salt it's usually smaller, and in an alloy it also counts how the atoms share the space.", "Our own script averages the atoms' charges, and gives any maximum of the density on a bond between two like atoms of a non-metal or metalloid to those atoms.", "The remaining notes are on the crystal's structure and ground state.", "In a crystal of molecules, the gap in r²SCAN+rVV10 was typically 35 to 45% narrower than by G₀W₀ in our tests."], "structure": {"cell": {"a": 6.621, "b": 8.628, "c": 9.923, "alpha": 111.6, "beta": 99.77, "gamma": 92.56}, "sites": [["C", "2i", 0.1214, 0.2947, 0.0329], ["C", "2i", 0.17, 0.3431, 0.1928], ["C", "2i", 0.1846, 0.2213, 0.257], ["C", "2i", 0.1963, 0.5137, 0.2858], ["C", "2i", 0.2141, 0.8093, 0.3367], ["C", "2i", 0.2246, 0.2627, 0.4084], ["C", "2i", 0.2347, 0.5515, 0.4356], ["C", "2i", 0.2504, 0.4334, 0.5008], ["C", "2i", 0.2561, 0.8488, 0.5024], ["C", "2i", 0.2897, 0.5295, 0.659], ["C", "2i", 0.2955, 0.7019, 0.6816], ["C", "2i", 0.3168, 0.4845, 0.7816], ["C", "2i", 0.3243, 0.829, 0.8204], ["C", "2i", 0.3479, 0.6115, 0.9214], ["C", "2i", 0.3509, 0.7803, 0.9402], ["H", "2i", 0.0759, 0.8658, 0.3098], ["H", "2i", 0.0997, 0.3992, 0.9951], ["H", "2i", 0.1563, 0.0911, 0.1807], ["H", "2i", 0.234, 0.167, 0.455], ["H", "2i", 0.3116, 0.3533, 0.7678], ["H", "2i", 0.318, 0.9586, 0.8341], ["H", "2i", 0.3458, 0.8724, 0.3161], ["H", "2i", 0.3669, 0.5803, 0.0186], ["H", "2i", 0.3703, 0.8758, 0.0506], ["O", "2i", 0.1021, 0.1507, 0.9422], ["O", "2i", 0.1844, 0.637, 0.2329], ["O", "2i", 0.2832, 0.9945, 0.5894], ["N", "2i", 0.2619, 0.7139, 0.5427]], "relaxed_in": "r²SCAN+rVV10", "starting_structure": "a measured one from the Crystallography Open Database"}, "values": {"mean_charges_e": {"C": 0.28, "H": 0.09, "O": -1.18, "N": -1.4}, "charges_of_unlike_sites_e": {"C1": 1.01, "C2": 0.01, "C3": -0.03, "C4": 0.57, "C5": 0.41, "C6": -0.02, "C7": 0.36, "C8": 0.0, "C9": 1.55, "C10": -0.01, "C11": 0.33, "C12": -0.03, "C13": 0.03, "C14": -0.04, "C15": -0.02, "H1": 0.13, "H2": 0.05, "H3": 0.11, "H4": 0.09, "H5": 0.07, "H6": 0.13, "H7": 0.1, "H8": 0.06, "H9": 0.06, "O1": -1.19, "O2": -1.14, "O3": -1.21}, "mean_basin_volumes_Å3": {"C": 9.2, "H": 6.2, "O": 17.3, "N": 11.2}}, "ground_state": {"method": "r²SCAN+rVV10", "program": "our DFT code", "energy_above_hull_meV_per_atom": 245, "magnetic_order": "none"}, "notes_on_the_results": {"notes": ["The remaining notes are on the crystal's structure and ground state.", "Its volume ends 5% smaller than in the measured structure from which it began. The calculation leaves out thermal and zero-point expansion."]}, "run_times": {"this_property": ["Our DFT code, r²SCAN+rVV10 single point with Bader charges (56 atoms, 96 k-points): 79 s on 16 vCPUs (Intel Xeon)."]}}